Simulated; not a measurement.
{"formula": "Ra2AcTaO6", "space_group": "C2/m", "property": "electric field gradients and quadrupole couplings", "method": {"name": "r²SCAN", "program": "dft", "known_error": "In our tests on 74 crystals, 83 quadrupole couplings of various elements lay typically 10% from the measured ones, and within 25% four times in five, though small ones can be far off."}, "notes": ["The gradients are for atoms at rest. Vzz is the tensor's principal value of largest size. A coupling is the size of eQVzz/h, for the isotope's tabulated quadrupole moment Q (Stone, IAEA, INDC(NDS)-0833, 2021). A site's number counts its element's sites in the structure's order.", "Spin–orbit coupling is left out, which can move the gradients at and beside Ta. In our tests it moved some heavy elements' by next to nothing, and Bi's in Bi₂Se₃ by over half.", "We haven't compared a gradient at Ra and Ac with measurement, so the known error doesn't cover it.", "The remaining notes are on the crystal's structure and ground state.", "Nearly all the compounds of Ra from which the hull is built are copies of like elements' compounds, so a missing competing phase is likelier than usual.", "In a wide-gap oxide of Ti, V, Nb, Ta, Mo or W, the gap in r²SCAN is typically 0 to 15% below the measured edge of absorption, by our tests."], "caution": "Some of these results are doubtful; see the notes after them.", "values": {"sites": {"Ra": {"Vzz_1e21_V_per_m2": -9.91, "asymmetry": 0.86}, "Ac": {"Vzz_1e21_V_per_m2": -10.1, "asymmetry": 0.7}, "Ta": {"Vzz_1e21_V_per_m2": -1.29, "asymmetry": 0.78, "isotope": "181Ta", "quadrupole_coupling_size_MHz": 98.6, "highest_NQR_line_MHz": 19.8}, "O1": {"Vzz_1e21_V_per_m2": -1.24, "asymmetry": 0.73, "Vzz_axis": "at 32° to its shortest bond (to Ta)", "isotope": "17O", "quadrupole_coupling_size_MHz": 0.767, "highest_NQR_line_MHz": 0.212}, "O2": {"Vzz_1e21_V_per_m2": -1.26, "asymmetry": 0.25, "Vzz_axis": "at 19° to its shortest bond (to Ta)", "isotope": "17O", "quadrupole_coupling_size_MHz": 0.778, "highest_NQR_line_MHz": 0.231}}}, "structure": {"cell": {"a": 10.793, "b": 6.235, "c": 6.311, "beta": 125.17}, "sites": [["Ra", "4i", 0.2478, 0, 0.7429], ["Ac", "2a", 0, 0, 0], ["Ta", "2d", 0, 0.5, 0.5], ["O", "4i", 0.2773, 0, 0.2163], ["O", "8j", 0.0334, 0.273, 0.3122]], "relaxed_in": "r²SCAN", "starting_structure": "a guess, made by putting other elements into another crystal's structure, with its cell estimated from like compounds, by learned potentials and a fit to DFT's volumes"}, "ground_state": {"method": "r²SCAN", "program": "dft", "energy_above_hull_meV_per_atom": 0, "magnetic_order": "none"}, "notes_on_the_results": {"notes": ["By Löwdin's projections, O1's p orbital along the axis of Vzz holds 1.65 electrons, and the two across it 1.65 each on average; O2's p orbital along the axis of Vzz holds 1.65 electrons, and the two across it 1.65 each on average. These counts move charge from anions to cations, so they compare only between sites with like neighbours, and to about 0.03 electron. In our tests an imbalance of under 0.2 electron followed the gradient poorly.", "Where the asymmetry is near 1, Vzz's sign and axis say little."]}, "run_times": {"this_property": ["r²SCAN single point with electric field gradients (10 atoms, 6×6×6 k-mesh): 16 s on 4 vCPUs (AMD EPYC).", "r²SCAN single point (10 atoms, 6×6×6 k-mesh): 19 s on 4 vCPUs (AMD EPYC).", "Together these used 2.3 vCPU-minutes."]}}